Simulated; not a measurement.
{"what": "The passage of one Pt atom through monolayer 1H-MoS₂ with three empty S columns about one ring.", "series": ["Metals through monolayer 1H-MoS₂ with three empty S columns about one ring (the metal changes)", "Pt through openings in monolayer 1H-MoS₂ (the opening changes)"], "method": "Plane-wave PAW DFT in our DFT code, with a smooth cutoff about 570 eV, Gaussian smearing of 0.01 eV, a dipole correction and a search for lower electronic states at each minimum and top. Structures, and every value that names no other method, are from r²SCAN+rVV10 on Γ alone, at its own lattice constant. The values of HSE06+rVV10, rev-vdW-DF2, RPBE are single points at those structures, and not their own minima or saddles. HSE06's rVV10 has our DFT code's own fitted damping. RPBE has no dispersion. Each value under energies includes the change that r²SCAN+rVV10 gave on a Γ-centred 3×3 k-mesh. The periodic cell is neutral, with one guest, and the sheet free-standing, with no substrate, metal film or field. Energies are static, with no zero-point or thermal terms, and with collinear spin and no spin–orbit coupling.", "search": "The learned potential PET-MAD-S 1.6 proposed the structures: it dropped the atom on up to ten spots of each face (or of one, where they're alike) and put it at 16 random places in the sheet, all within 2.4 Å of the defect's middle, and relaxed 9 ways through, of which 1 had its minima relaxed in DFT. The minima and tops given here were then relaxed in r²SCAN+rVV10, with every atom free and the cell fixed, the tops by a climbing elastic band. The atom was also dropped into the widest channel in r²SCAN+rVV10 itself. The path is the lowest over all those hops, which may be joined through copies by symmetry. Hops that looked far lower than the highest weren't climbed. No path was tried on which the atom stays behind in place of one of the sheet's, so a lower route may exist. The landings and the path were chosen on the coarser k-mesh. In choosing the deepest minimum, one more within 0.15 eV of the lowest was also compared on the finer one.", "lab_check": "The barriers are unchecked, as we found no measured one for a metal's passage through a known opening. Against related measurements, mostly on supported sheets or bulk crystals, r²SCAN+rVV10 missed two of our marks. Taking a top under the free atom's energy plus 0.3 eV as passable, it gave 4 of 5 reported outcomes (3 of them inferred with DFT's help), but not the only one that was blocked, Au at bilayer silica. For K on graphene it gave a binding 46% (0.46 eV) stronger, and a height just over 7% lower, than those on graphite, against marks of 25% and 7%. It met our marks on 6 bond lengths in graphene's holes (1.2% off on average; 4 are EXAFS fits of N-doped carbon powders) and on adatoms' sites and magnetism (5 of 6 right, but not Co's site).", "known_errors": "The search can miss a lower path or minimum. A second one, with other random starts and twice the effort, moved 5 of 58 random cases' barriers by over 0.1 eV: one down by 0.4 eV (53%), and four up by 8 to 14%. Another learned potential led DFT to a barrier over 0.1 eV lower in 2 of 27 (by 4 to 5%), and to such a deeper minimum in 1 of 28 (by 7% of its binding). Cells about twice as large moved 10 barriers by 0.05 eV on average (1.5% of their mean, but 45% of the smallest), and their binding energies by up to 7%, though the cases that depend most on the k-mesh weren't among them. In 4 cases VASP, on the same structures, differed by up to 0.02 eV in the barrier (at most 8%) and up to 0.13 eV in the binding energy (29% of that one).", "definitions": "A minimum counts if the guest has pulled none of the sheet's atoms from its place and lies within 3.2 Å of the defect's axis, or else only where no other was found. A landing is the lowest such one that an atom dropped from that side relaxed into, which can lie within the sheet, or at which the proposed paths stopped at over 2.1 Å from the middle on that side, if the way from there has the same top. A barrier is the path's top over that landing, so it leaves out the energy to get away again afterwards. The binding energy is the free atom's and the empty sheet's, less that of the deepest minimum that counts, which needn't lie on the path. A height is over the sheet's middle plane, as that lies about the atom. The solid metal is fcc Pt.", "empty_sheet": {"cell": "Mo27S48", "unstrained_lattice_constant_A": 3.172, "faces_are_alike": true, "widest_straight_channel_radius_to_the_nuclei_A": 1.84, "cell_moment_muB": {"r²SCAN+rVV10": 2.0, "HSE06+rVV10": 2.0, "rev-vdW-DF2": 0.0, "RPBE": 2.0}, "highest_filled_and_lowest_empty_level_from_the_upper_vacuum_eV": {"r²SCAN+rVV10": [-5.76, -5.4], "HSE06+rVV10": [-6.04, -5.14]}, "about": "This is the lowest form that was found from starts near the plain cut. One whose atoms have hopped to other sites could be lower.", "largest_move_as_the_opening_relaxed_A": 0.34}, "free_atom_moment_muB": {"r²SCAN+rVV10": 2.0, "HSE06+rVV10": 2.0, "rev-vdW-DF2": 2.0, "RPBE": 2.0}, "outcome": "In r²SCAN+rVV10 the cell's moment is 2 μB at the upper landing and 0 at the top, so the barrier assumes that the spin changes freely on the way. In r²SCAN+rVV10 the opening holds the atom 3.3 eV more tightly than the perfect sheet does, so getting away costs more than passing.", "energies": {"barrier_from_above_eV": {"r²SCAN+rVV10": 0.79, "HSE06+rVV10": 0.82, "rev-vdW-DF2": 0.7, "RPBE": 1.1}, "binding_energy_eV": {"r²SCAN+rVV10": 6.4, "HSE06+rVV10": 6.04, "rev-vdW-DF2": 6.38, "RPBE": 5.26}, "top_over_the_free_atom_eV": {"r²SCAN+rVV10": -5.6, "HSE06+rVV10": -5.22, "rev-vdW-DF2": -5.68, "RPBE": -4.16}, "deepest_minimum_over_the_solid_metal_eV": {"r²SCAN+rVV10": -0.29}, "top_over_the_solid_metal_eV": {"r²SCAN+rVV10": 0.51}, "deepest_minimum_over_an_adatom_on_the_perfect_sheet_eV": {"r²SCAN+rVV10": -3.28, "HSE06+rVV10": -3.15, "rev-vdW-DF2": -3.3, "RPBE": -3.12}, "top_over_an_adatom_on_the_perfect_sheet_eV": {"r²SCAN+rVV10": -2.49, "HSE06+rVV10": -2.34, "rev-vdW-DF2": -2.59, "RPBE": -2.02}}, "agreement": {"barrier_from_above": "The 4 functionals span 0.40 eV (51% of r²SCAN+rVV10's value), and agree on the sign.", "binding_energy": "The 4 functionals span 1.14 eV (18% of r²SCAN+rVV10's value), and agree on the sign.", "top_over_the_free_atom": "The 4 functionals span 1.52 eV (27% of r²SCAN+rVV10's value), and agree on the sign."}, "rates": {"about": "log₁₀ of the passages a second of an atom at the upper landing, by Arrhenius's law with an assumed, and not calculated, attempt frequency of 10¹³ per second. It leaves out getting away on the far side, and the atom's leaving by easier ways.", "at_100_C": {"r²SCAN+rVV10": 2.3, "HSE06+rVV10": 1.9, "rev-vdW-DF2": 3.5, "RPBE": -1.9, "spread_in_decades": 5.4}, "at_400_C": {"r²SCAN+rVV10": 7.1, "HSE06+rVV10": 6.9, "rev-vdW-DF2": 7.8, "RPBE": 4.8, "spread_in_decades": 3.0}}, "landing_from_above": {"height_A": 1.69, "nearest_neighbours_A": {"Mo": [2.52, 2.52, 2.69]}, "guest_hirshfeld_moment_muB": 0.27, "guest_bader_charge_e": -0.58, "sheet_bonds_opened": ["Mo–Mo from 2.84 to 3.42 Å"], "largest_move_of_a_sheet_atom_A": 0.51, "cell_moment_muB": {"r²SCAN+rVV10": 2.0, "HSE06+rVV10": 2.0, "rev-vdW-DF2": 2.0, "RPBE": 2.0}, "highest_filled_and_lowest_empty_level_from_the_upper_vacuum_eV": {"r²SCAN+rVV10": [-5.71, -5.27], "HSE06+rVV10": [-6.01, -5.12]}}, "top_of_the_path": {"height_A": -0.22, "nearest_neighbours_A": {"Mo": [2.34, 2.36, 2.38, 3.1]}, "guest_hirshfeld_moment_muB": 0.04, "guest_bader_charge_e": -0.86, "sheet_bonds_opened": ["Mo–Mo from 2.84 to 3.66 Å", "Mo–Mo from 2.81 to 4.07 Å", "Mo–Mo from 2.84 to 3.83 Å"], "largest_move_of_a_sheet_atom_A": 0.93, "cell_moment_muB": {"r²SCAN+rVV10": 0.0, "HSE06+rVV10": 2.0, "rev-vdW-DF2": 0.0, "RPBE": 0.0}, "highest_filled_and_lowest_empty_level_from_the_upper_vacuum_eV": {"r²SCAN+rVV10": [-5.7, -5.47], "HSE06+rVV10": [-5.95, -5.42]}, "energy_of_bending_the_sheet_alone_eV": 1.73}, "path": {"about": "From above to below, in r²SCAN+rVV10, without the finer mesh. Energies count from the landing from above, and the images' include the smearing's entropy.", "steps": [{"minimum_eV": 0.0, "height_A": 1.69, "nearest_neighbours_A": {"Mo": [2.52, 2.52, 2.69]}}, {"hop": "climbed", "top_eV": 0.03, "images_height_A": [1.69, 1.68, 1.66, 1.63, 1.61], "images_eV": [0.0, 0.0, 0.03, 0.02, 0.02], "images_cell_moment_muB": [2.0, 2.0, 2.0, 0.0, 0.0]}, {"minimum_eV": 0.02, "height_A": 1.61, "nearest_neighbours_A": {"Mo": [2.53, 2.53, 2.71]}}, {"hop": "climbed", "top_eV": 0.72, "images_height_A": [1.61, 0.7, -0.22, -0.75, -0.87, -1.06, -1.61], "images_eV": [0.02, 0.3, 0.72, 0.29, 0.3, 0.32, 0.02], "images_cell_moment_muB": [0.0, 0.0, 0.0, 0.0, 0.0, 0.0, 0.0]}, {"minimum_eV": 0.02, "height_A": -1.61, "nearest_neighbours_A": {"Mo": [2.53, 2.53, 2.71]}}, {"hop": "a copy of another by symmetry", "top_eV": 0.03, "images_height_A": [-1.61, -1.63, -1.66, -1.68, -1.69], "images_eV": [0.02, 0.02, 0.03, 0.0, 0.0], "images_cell_moment_muB": [0.0, 0.0, 2.0, 2.0, 2.0]}, {"minimum_eV": 0.0, "height_A": -1.69, "nearest_neighbours_A": {"Mo": [2.52, 2.52, 2.69]}}], "crosses_this_far_from_the_axis_A": 1.5}, "structures": {"about": "Cartesian positions in Å, from r²SCAN+rVV10, of the guest and of 24 of the sheet's atoms about its way.", "cell": [[14.276, 8.242, 0.0], [-14.276, 8.242, 0.0], [0.0, 0.0, 17.0]], "empty": ["Mo 3.05 1.74 0.00", "S -3.13 3.54 1.55", "S -3.13 3.54 -1.55", "Mo 0.00 1.65 0.00", "Mo -1.56 4.42 0.00", "S 0.00 3.32 1.59", "S 0.00 3.32 -1.59", "Mo 1.56 4.42 0.00", "S 3.13 3.54 1.55", "S 3.13 3.54 -1.55", "Mo -3.07 -3.56 0.00", "S -1.51 -4.49 1.54", "S -1.51 -4.49 -1.54", "Mo 0.00 -3.51 0.00", "Mo -1.57 -0.68 0.00", "Mo 1.57 -0.68 0.00", "S 2.95 -1.66 1.58", "S 2.95 -1.66 -1.58", "Mo -4.66 -0.88 0.00", "S -2.95 -1.66 1.58", "S -2.95 -1.66 -1.58", "S -4.67 0.93 1.55", "S -4.67 0.93 -1.55", "Mo -3.05 1.74 0.00"], "landing_from_above": ["Pt -1.25 0.72 1.70", "Mo 3.03 1.78 0.00", "S -3.13 3.60 1.58", "S -3.13 3.57 -1.52", "Mo 0.32 1.72 0.00", "Mo -1.55 4.46 0.02", "S 0.09 3.46 1.56", "S 0.04 3.42 -1.58", "Mo 1.59 4.52 -0.02", "S 3.15 3.59 1.54", "S 3.15 3.58 -1.56", "Mo -3.12 -3.64 -0.02", "S -1.54 -4.53 1.54", "S -1.53 -4.52 -1.56", "Mo -0.03 -3.51 0.00", "Mo -1.33 -1.14 0.00", "Mo 1.44 -0.83 -0.02", "S 2.89 -1.67 1.58", "S 2.91 -1.68 -1.58", "Mo -4.64 -0.88 0.02", "S -2.95 -1.81 1.56", "S -2.94 -1.75 -1.58", "S -4.68 0.91 1.58", "S -4.65 0.93 -1.52", "Mo -3.10 1.79 0.06"], "top_of_the_path": ["Pt -1.21 0.90 -0.22", "Mo 3.25 2.02 -0.01", "S -3.14 3.62 1.56", "S -3.15 3.61 -1.59", "Mo 0.89 1.92 -0.03", "Mo -1.52 4.41 -0.02", "S 0.21 3.51 1.55", "S 0.23 3.53 -1.60", "Mo 1.70 4.66 -0.01", "S 3.28 3.75 1.59", "S 3.29 3.77 -1.60", "Mo -3.15 -3.76 0.02", "S -1.56 -4.64 1.57", "S -1.58 -4.63 -1.56", "Mo -0.07 -3.67 0.00", "Mo -1.42 -1.43 0.10", "Mo 1.22 -1.02 0.00", "S 2.81 -1.64 1.56", "S 2.81 -1.66 -1.57", "Mo -4.67 -0.90 0.01", "S -3.03 -1.89 1.67", "S -2.98 -1.88 -1.54", "S -4.79 0.90 1.60", "S -4.80 0.89 -1.60", "Mo -3.38 1.85 -0.02"]}, "run_times": ["relaxation with r²SCAN+rVV10 in our DFT code (3 atoms): 6 s on 8 vCPUs (AMD EPYC).", "starting structures, relaxed by the learned potential PET-MAD-S 1.6 (75 atoms): 55 s on 4 vCPUs (AMD EPYC).", "r²SCAN+rVV10 relaxations in our DFT code, with searches for lower electronic states, 22 runs (75 to 76 atoms): 356 to 1,198 s each on 16 vCPUs (AMD EPYC).", "a search for resting places and paths, by the learned potential PET-MAD-S 1.6 (76 atoms): 648 s on 8 vCPUs (Intel Xeon).", "r²SCAN+rVV10 climbing elastic band in our DFT code, with a search for lower electronic states at its top, 3 runs (76 atoms): 730 to 2,875 s each on 16 vCPUs (AMD EPYC).", "single points in our DFT code, with searches for lower electronic states, by r²SCAN+rVV10, rev-vdW-DF2, RPBE, 5 runs (1 to 76 atoms): 229 to 4,141 s each on 16 vCPUs (AMD EPYC, AMD EPYC 9755, Intel Xeon).", "HSE06+rVV10 single point in our DFT code, started from r²SCAN+rVV10's, with searches for lower electronic states, 2 runs (76 atoms): 1,912 to 5,620 s each on 16 vCPUs (AMD EPYC, Intel Xeon).", "single points in our DFT code, with searches for lower electronic states, by r²SCAN+rVV10 (75 atoms): 1,468 s on 16 vCPUs (Intel Xeon).", "HSE06+rVV10 single point in our DFT code, started from r²SCAN+rVV10's, with searches for lower electronic states, 2 runs (1 to 75 atoms): 45 to 80 s each on one H200.", "r²SCAN+rVV10 relaxation of the solid metal in our DFT code (1 atoms): 10 s on 8 vCPUs (AMD EPYC)."]}